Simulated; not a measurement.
{"formula": "Ba2ZnBiSb", "space_group": "Cmc2_1", "property": "relaxed structure and formation energy", "method": {"name": "r²SCAN+rVV10", "program": "dft", "known_error": "On compounds with a large volume per atom in our tests, it missed measured formation enthalpies by 0.06 eV per atom and volumes by 1.7% on average. Its competing phases and elements may have used one too. Put on one zero, their energies agreed within 0.13 meV per atom in nine of ten, but about one magnetic run in fifty ended in another state."}, "notes": ["A learned potential took the relaxation's first steps, and DFT finished it. No distortion of lower symmetry was looked for, except any that an order of spins or orbitals brings, so the crystal may be unstable against one.", "The values with spin–orbit coupling rest on a further run, with no atom moved. All the others leave it out.", "The hull is built from a list of measured and predicted phases of these elements, in the same method. Most of those were relaxed by a learned potential and then loosely by DFT, which in a few left the potential's cell as it was.", "Without spin–orbit coupling, which lowers free atoms of Tl, Pb, Bi and Po, the cohesive energy is too high.", "A label such as Ba1 counts that element's sites, in the structure's order.", "Our list of phases has no other structure of this formula, so none was compared.", "Its two gaps alone don't show whether spin–orbit coupling has inverted the bands.", "Without spin–orbit coupling, the gap in r²SCAN+rVV10 of a compound of Pb, Bi or Po can be far wider than the real one, as it is in PbTe and Bi₂Te₃.", "With spin–orbit coupling a gap in r²SCAN+rVV10 is usually too narrow, unless the bands are inverted, so it needn't be nearer the real one than the gap without."], "caution": "Some of these results are doubtful; see the notes after them.", "structure": {"cell": {"a": 4.851, "b": 18.226, "c": 8.313}, "sites": [["Ba", "4a", 0, 0.0302, 0], ["Ba", "4a", 0, 0.2066, 0.307], ["Zn", "4a", 0, 0.4148, 0.1421], ["Bi", "4a", 0, 0.1629, 0.7134], ["Sb", "4a", 0, 0.4379, 0.7938]], "relaxed_in": "r²SCAN+rVV10", "before_relaxation": {"source": "a calculated one from the Open Quantum Materials Database", "space_group": "Cmc2_1", "cell": {"a": 4.893, "b": 18.52, "c": 8.454}, "sites": [["Ba", "4a", 0, 0.0289, 0], ["Ba", "4a", 0, 0.2054, 0.3143], ["Zn", "4a", 0, 0.4121, 0.1388], ["Bi", "4a", 0, 0.1635, 0.7182], ["Sb", "4a", 0, 0.4372, 0.7928]]}}, "values": {"formation_energy_eV_per_atom": -0.947, "energy_above_hull_meV_per_atom": 60, "cohesive_energy_eV_per_atom": 3.24, "band_gap_eV": 0.36, "gap_is_direct": true, "least_direct_gap_eV": 0.36, "density_g_per_cm3": 6.06, "volume_Å3_per_atom": 36.75, "magnetic_order": "none", "formation_energy_with_spin_orbit_eV_per_atom": -0.941, "band_gap_with_spin_orbit_eV": 0.11, "least_direct_gap_with_spin_orbit_eV": 0.11, "dimensions_of_bonding": 3, "is_polar": true, "nearest_neighbours_Å": {"Zn–Bi": 2.87, "Zn–Sb": 2.93, "Ba–Bi": 3.4}, "neighbours": {"Ba1": "1 Bi at 3.40 Å, 4 Sb (2 at 3.41 and 2 at 3.49 Å), 4 Zn (2 at 3.42 and 2 at 3.97 Å) and 1 Ba at 4.11 Å [1 more Bi at 3.94 Å]", "Ba2": "3 Bi (1 at 3.47 and 2 at 3.49 Å), 2 Sb at 3.58 Å, 1 Zn at 4.03 Å and 1 Ba at 4.11 Å", "Zn": "2 Bi at 2.87 Å, 2 Sb at 2.93 and 2.97 Å and 5 Ba (2 at 3.42, 2 at 3.97 and 1 at 4.03 Å)", "Bi": "2 Zn at 2.87 Å (115° apart) and 4 Ba (1 at 3.40, 1 at 3.47 and 2 at 3.49 Å) [1 more Ba at 3.94 Å]", "Sb": "2 Zn at 2.93 and 2.97 Å (123° apart) and 6 Ba (2 at 3.41, 2 at 3.49 and 2 at 3.58 Å)"}, "lowest_mixture_of_other_formulas": [{"formula": "Ba2ZnBi2", "space_group": "Ibam", "share_of_atoms": 0.5, "formation_energy_eV_per_atom": -0.938, "structure_is_from": "the Materials Project"}, {"formula": "Ba2ZnSb2", "space_group": "Ibam", "share_of_atoms": 0.5, "formation_energy_eV_per_atom": -1.075, "structure_is_from": "the Materials Project"}], "energy_above_that_mixture_meV_per_atom": 60}, "notes_on_the_results": {"notes": ["With a gap as narrow as this crystal's, r²SCAN+rVV10 can put the wrong valley lowest, as it does in Ge.", "The formation energy is relative to bcc Ba, hcp Zn, rhombohedral Bi and rhombohedral Sb.", "No moments survive from a start with parallel spins.", "The band gap is direct, at Γ."]}, "run_times": {"relaxation_and_ground_state": ["The learned potential PET-MAD, first guess at the structure, which DFT may not use (10 atoms): 14 s on 4 vCPUs (Intel Xeon).", "r²SCAN+rVV10 single point, 5 runs (10 atoms): from 10 s (45 k-points, light settings) to 33 s (160 k-points) on 4 vCPUs (AMD EPYC), summing to 1.7 min.", "r²SCAN+rVV10 relaxation, 2 runs (10 atoms): 14 s (48 k-points, 7 steps) and 15 s (144 k-points, 2 steps) on 16 vCPUs (AMD EPYC).", "r²SCAN+rVV10 single point with band energies (10 atoms, 60 k-points, bands at 102 k-points): 19 s on 16 vCPUs (AMD EPYC).", "r²SCAN+rVV10 single point with band energies (10 atoms, 60 k-points, bands at 11 k-points): 20 s on 4 vCPUs (AMD EPYC).", "r²SCAN+rVV10+SOC single point with band energies, 2 runs (10 atoms, 45 k-points): 22 s (bands at 10 k-points) and 29 s (with a search for the band edges over many further k-points) on 16 vCPUs (AMD EPYC).", "Together these used 35 vCPU-minutes."]}}